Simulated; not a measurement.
{"formula": "CdZnSe2", "space_group": "P-4m2", "property": "Seebeck coefficient against doping and temperature", "of": {"carriers": "electrons"}, "method": {"name": "Boltzmann equation at a constant relaxation time, on HSE06's bands with spin–orbit coupling, as our own script fitted them to its levels and r²SCAN's", "program": "The DFT code and BoltzTraP2 26.3.1"}, "notes": ["BoltzTraP2 interpolated the bands from 126 k-points that symmetry leaves distinct, and misses further points near the edges by about 1 meV.", "Each mass is that of one parabolic band with as many electrons and the same conductivity or Seebeck coefficient.", "The values without an axis are for grains of all orientations side by side.", "While one sign of carrier conducts, the coefficient depends on how the relaxation time changes with energy, and not on its length. The second set of values has scattering in proportion to the density of states, which in doped crystals missed measurements by more, nearly always falling short, and sometimes had the wrong sign.", "The highest power factor is sought among the dopings of 10¹⁷ to 10²¹ per cm³ that give the coefficient the carriers' own sign, and leave the Fermi level within 0.5 eV of the gap.", "Doping only moves the Fermi level in the static crystal's bands, which is crude at 10²¹ per cm³. Phonon drag and polarons are left out, and whether the crystal can be so doped or so heated isn't calculated.", "The remaining notes are on the crystal's structure and ground state.", "The gap in r²SCAN+rVV10 is typically 20 to 30% too narrow, by our tests."], "caution": "Some of these results are doubtful; see the notes after them.", "values": {"net_doping_per_cm3": [1e+18, 1e+19, 1e+20, 1e+21], "seebeck_coefficient_microvolt_per_K": {"300 K": [-230, -80, -22, null], "600 K": [-320, -143, -43, null], "900 K": [-375, -189, -64, null]}, "seebeck_coefficient_with_scattering_by_density_of_states_microvolt_per_K": {"300 K": [-182, -48, -6, null], "600 K": [-265, -96, -12, null], "900 K": [-316, -134, -21, null]}, "seebeck_coefficient_by_axis_microvolt_per_K": {"a": {"300 K": [-230, -80, -21, null], "600 K": [-319, -142, -43, null], "900 K": [-375, -189, -63, null]}, "c": {"300 K": [-231, -80, -22, null], "600 K": [-320, -143, -43, null], "900 K": [-376, -190, -65, null]}}, "conductivity_over_relaxation_time_1e18_per_ohm_m_s": {"300 K": [0.21, 2.0, 14, null], "600 K": [0.2, 1.9, 14, null], "900 K": [0.19, 1.8, 14, null]}, "conductivity_over_relaxation_time_by_axis_1e18_per_ohm_m_s": {"a": {"300 K": [0.22, 2.0, 14, null], "600 K": [0.2, 1.9, 14, null], "900 K": [0.19, 1.8, 14, null]}, "c": {"300 K": [0.2, 1.9, 14, null], "600 K": [0.19, 1.8, 14, null], "900 K": [0.18, 1.7, 13, null]}}, "undoped_seebeck_coefficient_microvolt_per_K": {"900 K": -697}, "undoped_seebeck_coefficient_with_scattering_by_density_of_states_microvolt_per_K": {"900 K": -962}, "undoped_seebeck_coefficient_by_axis_microvolt_per_K": {"a": {"900 K": -689}, "c": {"900 K": -713}}, "undoped_conductivity_over_relaxation_time_1e18_per_ohm_m_s": {"900 K": 9.5e-05}, "undoped_conductivity_over_relaxation_time_by_axis_1e18_per_ohm_m_s": {"a": {"900 K": 9.7e-05}, "c": {"900 K": 9e-05}}, "undoped_carriers_of_each_sign_per_cm3": {"900 K": 430000000000000.0}, "fermi_level_above_the_conduction_band_bottom_eV": {"300 K": [0.01, 0.12, 0.49, null], "600 K": [-0.06, 0.1, 0.49, null], "900 K": [-0.14, 0.07, 0.47, null]}, "conductivity_mass_in_electron_masses": {"300 K": [0.13, 0.14, 0.2, null], "600 K": [0.14, 0.15, 0.2, null], "900 K": [0.15, 0.16, 0.21, null]}, "seebeck_mass_in_electron_masses": {"300 K": [0.12, 0.13, 0.15, null], "600 K": [0.13, 0.13, 0.15, null], "900 K": [0.13, 0.14, 0.16, null]}, "highest_power_factor_over_relaxation_time_1e10_W_per_m_K2_s": {"300 K": 1.4, "600 K": 3.9, "900 K": 6.9}, "doping_at_that_power_factor_per_cm3": {"300 K": 4e+18, "600 K": 1e+19, "900 K": 2e+19}, "seebeck_coefficient_at_that_power_factor_microvolt_per_K": {"300 K": -135, "600 K": -135, "900 K": -137}, "gap_of_these_bands_eV": 1.71}, "structure": {"cell": {"a": 4.125, "c": 5.939}, "sites": [["Cd", "1a", 0, 0, 0], ["Zn", "1c", 0.5, 0.5, 0.5], ["Se", "2g", 0, 0.5, 0.2739]], "relaxed_in": "r²SCAN+rVV10", "starting_structure": "a calculated one from the Materials Project"}, "ground_state": {"method": "r²SCAN+rVV10", "program": "dft", "energy_above_hull_meV_per_atom": 14, "magnetic_order": "none"}, "notes_on_the_results": {"notes": ["The bands are r²SCAN's, corrected by a fit to HSE06's own levels at 58 k-points. Near the edges the fit misses a point that is left out of it by about 1 meV, on average.", "The bands have a gap of 1.71 eV, against a gap of 1.23 eV in r²SCAN with spin–orbit coupling.", "Within 0.3 eV of their bottom, the conduction bands have minima at Γ (one valley).", "The undoped values hang on the gap, and the coefficient above all on the assumption that electrons and holes have the same relaxation time. At 900 K they hold only for a perfect crystal, since a real one's defects can outnumber so few carriers. At 900 K the coefficient can be tens of μV/K off, since the sums count no state over 18 kT from the Fermi level. At 300 and 600 K the gap is too wide for the sums to give them.", "A null Seebeck coefficient at one doping is where the Fermi level would lie over 0.5 eV beyond the gap, which wasn't calculated.", "The remaining notes are on the crystal's structure and ground state.", "Another structure of this formula, one built by analogy in space group I-42d, lies 10 meV per atom below the crystal."], "on_the_method": {"known_error": "In our only tests with gaps over 1 eV in r²SCAN, on three oxides and TiCoSb, whose gaps reach 2.2 eV, it fell short of all 14 measured coefficients, typically by a third."}}, "run_times": {"this_property": ["r²SCAN single point, 2 runs (4 atoms): 8 s (96 k-points) and 8 s (392 k-points) on 4 vCPUs (AMD EPYC).", "r²SCAN single point with band energies, 2 runs (4 atoms, 96 k-points): 6 s (bands at 3 k-points) and 9 s (bands at 78 k-points) on 4 vCPUs (AMD EPYC).", "r²SCAN+SOC single point with band energies, 5 runs (4 atoms, 96 k-points): from 11 s (bands at 15 k-points) to 19 s (bands at 50 k-points) on 4 vCPUs (AMD EPYC), summing to 75 s.", "Gaussian-process model of a hybrid's correction to the bands, 3 runs: 1 to 2 s each on 4 vCPUs (AMD EPYC), summing to 5 s.", "HSE06+SOC single point with band energies, 2 runs (4 atoms, 64 k-points, light settings): 62 s (bands at 24 k-points) and 65 s (bands at 19 k-points) on 16 vCPUs (AMD EPYC).", "BoltzTraP2, band interpolation and Boltzmann transport (4 atoms, 8 bands, 126 irreducible k-points): 16 s on 4 vCPUs (AMD EPYC).", "BoltzTraP2, band interpolation and search for valleys (4 atoms, 8 bands, 126 irreducible k-points): 14 s on 4 vCPUs (AMD EPYC).", "Together these used 43 vCPU-minutes."]}}